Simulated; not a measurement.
{"formula": "Y2ZnGa2", "space_group": "P4/mbm", "property": "optical response and colour of a metal", "method": {"name": "r²SCAN", "program": "dft", "known_error": "In our tests on 21 metals, its reflectance near 633 nm missed the measured one by 4 percentage points in the median, but by 19 to 28 in copper, TiN and AuAl₂, and in an earlier test by 38 in VN."}, "notes": ["The spectrum is that of independent particles, without local fields or spin–orbit coupling. The free electrons' damping isn't calculated, but taken as 0.1 eV. The transitions between bands are smeared by 0.1 eV, and their lifetimes, which would smooth peaks and dips, are left out.", "A reflectance is a flat surface's at normal incidence, and the colour is that of its mirror reflection in daylight. They and ε are means over polarisations. The film is free-standing and has that mean ε, and the sunlight is AM1.5G. The sphere is far smaller than the wavelength, and a value for a range is a mean over photon energy. The dip is the lowest clear local minimum from 390 to 750 nm, and its place is only rough.", "The lowest plasmon is taken as the first energy at which ε₁ rises through zero with an ε₂ under 2, or under 5 if that zero is sharp. The strongest peak of energy loss can lie far higher. Over 8 eV ε₁ often grazes zero, so the plasmon can be many eV wide, and another zero could have counted. Its energy hasn't been tested against measurement."], "values": {"unscreened_plasma_energy_of_free_electrons_eV": 3.65, "least_unscreened_plasma_energy_over_polarisations_eV": 3.45, "polarisation_of_plasmon_and_onset": "none, as they are those of the mean ε", "lowest_plasmon_eV": 13.66, "interband_onset_eV": null, "reflectance_percent": {"450 nm": 49, "550 nm": 45, "633 nm": 52, "650 nm": 53}, "permittivity_at_633_nm": {"ε1": -2.5, "ε2": 15}, "dip_in_reflectance": {"wavelength_nm": 540, "reflectance_percent": 45}, "interband_ε2": {"0.5 eV": 41, "0.75 eV": 33, "1 eV": 32, "1.25 eV": 36, "1.5 eV": 26, "2 eV": 15, "3 eV": 11, "5 eV": 8.5}, "plasmonic_quality_−ε1/ε2_at_633_nm": 0.16, "colour_CIELAB": {"L*": 74, "a*": 4, "b*": -2, "C*": 5}, "sunlight_absorbed_by_an_opaque_piece_percent": 43, "daylight_through_a_10_nm_film_percent": 30, "width_of_hyperbolic_range_eV": 0.0, "absorption_of_a_small_sphere_in_water_um2_per_um3": {"400 to 700 nm": 17, "700 to 1350 nm": 5.7}, "mean_interband_ε2_from_800_to_2500_nm": 33}, "structure": {"cell": {"a": 6.918, "c": 4.495}, "sites": [["Y", "4g", 0.1715, 0.6715, 0], ["Zn", "2b", 0, 0, 0.5], ["Ga", "4h", 0.367, 0.867, 0.5]], "relaxed_in": "r²SCAN", "starting_structure": "a calculated one from the Alexandria database"}, "ground_state": {"method": "r²SCAN", "program": "dft", "energy_above_hull_meV_per_atom": 89, "magnetic_order": "none"}, "notes_on_the_results": {"notes": ["The free electrons' plasma energy is 3.65 eV (3.7 across c and 3.4 along c). The mean ε₁ first rises through zero at 0.90 eV, but with an ε₂ of 34 that is too damped to count as a plasmon. The lowest zero that is sharp, or has little loss, is the plasmon at 13.66 eV.", "The mean ε₂ of the transitions between bands is already over 1 at 0.3 eV, the lowest energy that is looked at, so no onset is given. A clear window, in which it stays under 1 just above the plasmon, is looked for only where the plasmon lies under 5 eV.", "At 633 nm, by axis, ε is −3.1 + 18i across c and −1.3 + 8.7i along c. Depending on the polarisation, it reflects 56% across c and 43% along c, a contrast of 13 points.", "The absorption of a small sphere of it in water has no strong, clear peak between 0.5 and 5 eV, but rises to 64 μm² per μm³ by 5 eV. The sphere's plasmon needs ε₁ near −3.5 and a small ε₂.", "From 2.37 eV to 5.07 eV, ε₁ is negative for one polarisation and positive for another, and that is the widest of several such stretches. But to count as hyperbolic it has to be larger in size than ε₂ in both, and no such range is 0.05 eV wide. Within that stretch it comes nearest at 2.76 eV, where ε is −6.4 + 14i across c and 4.5 + 7.1i along c.", "The remaining notes are on the crystal's structure and ground state.", "Another structure of this formula, one from Alexandria in space group C2/m, lies 66 meV per atom below the crystal."]}, "run_times": {"this_property": ["r²SCAN single point with independent-particle optics (10 atoms, 300 k-points, 150-point k-mesh for the optics, 144 bands, k·p interpolation between the k-points): 1.8 min on 4 vCPUs (Intel Xeon)."]}}